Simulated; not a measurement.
{"formula": "CdHfCl6", "space_group": "P-31c", "property": "band gap", "method": {"name": "HSE06, without phonons or spin–orbit coupling, but for the values that name the coupling", "program": "dft"}, "notes": ["HSE06's band edges were sought on its k-mesh, at points where the ground state's bands lie at or near their edges, and where its own levels pointed to a narrower gap. So a place that symmetry doesn't fix is usually taken from those bands, and is only rough.", "The change that spin–orbit coupling makes to the gap is from HSE06 made self-consistent with it.", "Coordinates of k are in the reciprocal axes of the conventional cell."], "structure": {"cell": {"a": 6.474, "c": 11.673}, "sites": [["Cd", "2a", 0, 0, 0.25], ["Hf", "2c", "1/3", "2/3", 0.25], ["Cl", "12i", 0.0288, 0.3535, 0.1273]], "relaxed_in": "r²SCAN+rVV10", "starting_structure": "a calculated one, made by putting other elements into a structure from the Materials Project or the Crystallography Open Database and relaxing it with the learned potential PET-OMat"}, "values": {"band_gap_eV": 5.06, "gap_type": "indirect, but nearly direct", "valence_top_at": "near k = (0.6, −0.21, 0.11)", "conduction_bottom_at": "Γ", "least_direct_gap_eV": 5.07, "least_direct_gap_at": "Γ", "band_gap_with_spin_orbit_eV": 5.04, "gap_type_with_spin_orbit": "direct, or nearly so", "least_direct_gap_with_spin_orbit_eV": 5.04}, "ground_state": {"method": "r²SCAN+rVV10", "program": "dft", "energy_above_hull_meV_per_atom": 0, "band_gap_eV": 4.17, "band_gap_with_spin_orbit_eV": 4.15, "magnetic_order": "none"}, "notes_on_the_results": {"on_the_method": {"known_error": "In our tests on ten ionic halides to which it gave 4 to 6 eV, HSE06 was 1.1 to 2.6 eV narrower than the measured band gap."}}, "run_times": {"this_property": ["HSE06 single point with band energies, 2 runs (16 atoms): 8 s (12 k-points, bands at 1 k-point) and 27 s (18 k-points, bands at 6 k-points) on 16 vCPUs (AMD EPYC).", "HSE06+SOC single point with band energies (16 atoms, 12 k-points, bands at 1 k-point): 31 s on 32 vCPUs (AMD EPYC).", "Together these used 26 vCPU-minutes."]}}